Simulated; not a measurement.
{"formula": "Rb2LiBiCl6", "space_group": "Fm-3m", "property": "effective masses", "method": {"name": "r²SCAN+rVV10 without spin–orbit coupling or phonons, as the bare bands' conductivity masses, averaged over each edge's carriers at 300 K", "program": "The DFT code and BoltzTraP2 26.3.1", "known_error": "Without spin–orbit coupling, masses in compounds of Tl, Pb, Bi, Po or At can be far off, and in our tests on two lead chalcogenides were about four times the measured ones or more."}, "notes": ["The distance to the next band is the least at one k-point, among the states within 0.1 eV of the edge.", "Spin–orbit coupling on its heavy atoms can change the masses markedly.", "The remaining notes are on the crystal's structure and ground state.", "Without spin–orbit coupling, the gap in r²SCAN+rVV10 of a compound of Pb, Bi or Po can be far wider than the real one, as it is in PbTe and Bi₂Te₃.", "With spin–orbit coupling a gap in r²SCAN+rVV10 is usually too narrow, so it needn't be nearer the real one than the gap without."], "caution": "Some of these results are doubtful; see the notes after them.", "structure": {"cell": {"a": 10.384}, "sites": [["Rb", "8c", 0.25, 0.25, 0.25], ["Li", "4a", 0, 0, 0], ["Bi", "4b", 0.5, 0.5, 0.5], ["Cl", "24e", 0.2418, 0, 0]], "relaxed_in": "r²SCAN+rVV10", "starting_structure": "a calculated one from the Materials Project"}, "values": {"electron_mass_mₑ": 0.75, "electron_density_of_states_mass_mₑ": 2.7, "effective_density_of_conduction_states_at_300_K_per_cm3": 1.1e+20, "conduction_bottom_at": "L", "distance_to_the_next_conduction_band_eV": 0.05, "hole_mass_mₑ": 1.5, "hole_density_of_states_mass_mₑ": 5.0, "effective_density_of_valence_states_at_300_K_per_cm3": 2.8e+20, "valence_top_at": "X", "distance_to_the_next_valence_band_eV": 0.56}, "ground_state": {"method": "r²SCAN+rVV10", "program": "dft", "energy_above_hull_meV_per_atom": 23, "magnetic_order": "none"}, "notes_on_the_results": {"notes": ["With spin–orbit coupling the conduction bottom is at Γ, so the electrons' masses may differ from these."]}, "run_times": {"this_property": ["r²SCAN+rVV10 single point with band energies, 2 runs (10 atoms, 3×3×3 k-mesh): 7 s (bands at 16 k-points) and 9 s (bands at 32 k-points) on 4 vCPUs (AMD EPYC).", "r²SCAN+rVV10 single point with band energies, 4 runs (10 atoms, 3×3×3 k-mesh): from 6 s (bands at 96 k-points) to 11 s (bands at 320 k-points) on 16 vCPUs (AMD EPYC), summing to 38 s.", "BoltzTraP2, band interpolation and Boltzmann transport (10 atoms, 4 bands, 346 irreducible k-points): 9 s on 4 vCPUs (Intel Xeon).", "Together these used 12 vCPU-minutes."]}}